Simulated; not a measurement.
{"formula": "CaFeRhP2", "space_group": "I-4m2", "property": "magnetic ground state among collinear orders", "method": {"name": "r²SCAN", "program": "dft", "known_error": "On metals of V to Ni other than oxides and halides in our tests, it told rightly whether a magnet has a net moment or is an antiferromagnet in 82 of 96, made strong magnets' net moments 14% too large on average, and gave moments to 13 of 22 that have no magnetic order. Its competing phases and elements may have used any of our builds. Put on one zero, their energies agreed within 0.13 meV per atom in nine of ten, but about one magnetic run in fifty ended in another state."}, "notes": ["The moments are spins alone, and a site's is that within a sphere whose radius is about 0.4 of its atom's shortest bond.", "r²SCAN puts the magnetic metals Cr, Fe and Co too low in energy beside many of their compounds, so one that has been made can seem unstable, most of all where that element is among its competing phases.", "Plain r²SCAN's moments in the antiferromagnetic metals that we tested were about right where the measured ones are large, but 1 to 2 μB too high where those are about 2 μB or less. Plain r²SCAN also gives moments, small or large, to many metals that have no magnetic order."], "caution": "Some of these results are doubtful; see the notes after them.", "values": {"magnetic_order": "antiferromagnetic", "kind_of_order_is_decided_in_this_method": true, "net_moment_μB_per_formula_unit": 0.0, "site_moments_μB": {"Fe": [2.22, -2.22]}, "list_of_orders": [{"order": "the ground state's order (spins opposed in all of the Fe–Fe pairs at 4.00 Å and half at 5.61 Å)", "energy_meV_per_magnetic_atom": -140}, {"order": "spins opposed in half of the Fe–Fe pairs at 4.00 Å and half at 5.61 Å", "energy_meV_per_magnetic_atom": -49}, {"order": "parallel spins", "energy_meV_per_magnetic_atom": 0}, {"order": "spins opposed in none of the Fe–Fe pairs at 4.00 Å and all at 5.61 Å", "energy_meV_per_magnetic_atom": 6.2}]}, "structure": {"cell": {"a": 4.004, "c": 9.678}, "sites": [["Ca", "2a", 0, 0, 0], ["Fe", "2c", 0, 0.5, 0.25], ["Rh", "2d", 0, 0.5, 0.75], ["P", "4e", 0, 0, 0.3715]], "relaxed_in": "r²SCAN", "starting_structure": "a calculated one from the Open Quantum Materials Database"}, "ground_state": {"method": "r²SCAN", "program": "dft", "energy_above_hull_meV_per_atom": 38}, "notes_on_the_results": {"notes": ["By their coarse meshes of k-points, the list's energies can be several meV off.", "Spins are opposed in all of the Fe–Fe pairs at 4.00 Å and in half at 5.61 Å. The spins form alternating (110) layers, 2.8 Å apart.", "This is the lowest state found from ten collinear starts. The list's distances and energies, per Fe, are from rougher runs with fewer k-points, on one structure close to the final one. With the two compared states relaxed and with the full k-points, this state lies 135 meV per Fe below parallel spins."]}}